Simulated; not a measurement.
{"formula": "Sr2BiAlTe5", "space_group": "Cmc2_1", "property": "orbital make-up of the electronic states", "method": {"name": "r²SCAN+rVV10, with Löwdin's projections of the states", "program": "our DFT code", "known_error": "In our tests on 61 crystals, our DFT code and VASP agreed within 0.05 eV on a centre and 1 point on a share nine times in ten, but another choice of orbitals often changes a share by 10 to 60% of itself, and typically moves a centre by 0.1 eV, or by 0.3 for an early metal's d and 0.7 for a metal's p."}, "notes": ["Our DFT code projects the states on free atoms' orbitals, made orthogonal by Löwdin's method, and our own script averages over energy, so counts and shares are approximate.", "A shell's centre is the mean energy of the middle 80% of its filled states, over all its element's atoms, and its marks are the means around their 10% and 90% points. Its count includes its share of the bonds, so a formally empty shell has one too.", "Energies are from the valence-band top, and states are counted down to −17 eV. A shell may have gaps between its marks, so its centre is a mean and needn't be a level. Weight in a distant band can pull a mark far out, and the centre too.", "The shares of the highest filled and the lowest empty state are means over any states that are degenerate with them. Those within 0.3 eV can differ, since a flatter band nearby can outweigh that state.", "The rest of the states lies in shells that aren't named, such as most elements' outer s, or in no orbital, as between the atoms. Most metals' empty p shells aren't projected on, so their neighbours' counts and shares take in part of that weight.", "The empty d shell of Sr is projected on for the shares, and not for the counts.", "The d shell of Sr is wide enough to take in part of the neighbours' states, so its weight in the filled states can be too high.", "These states are calculated without spin–orbit coupling, which would split Bi 6p and Te 5p.", "The remaining notes are on the crystal's structure and ground state.", "Without spin–orbit coupling, the gap in r²SCAN+rVV10 of a compound of Pb, Bi or Po can be far wider than the real one, as it is in PbTe and Bi₂Te₃.", "With spin–orbit coupling a gap in r²SCAN+rVV10 is usually too narrow, so it needn't be nearer the real one than the gap without."], "values": {"filled_shells": {"Bi 6s": {"electrons_per_atom": 2.0, "centre_eV": -10.43, "lower_mark_eV": -12.4, "upper_mark_eV": -4.0}, "Bi 6p": {"electrons_per_atom": 2.5, "centre_eV": null, "lower_mark_eV": null, "upper_mark_eV": -1.5}, "Al 3p": {"electrons_per_atom": 1.9, "centre_eV": null, "lower_mark_eV": null, "upper_mark_eV": -1.3}, "Te 5s": {"electrons_per_atom": 1.8, "centre_eV": -10.36, "lower_mark_eV": -11.4, "upper_mark_eV": -7.5}, "Te 5p": {"electrons_per_atom": 4.8, "centre_eV": -1.81, "lower_mark_eV": -3.9, "upper_mark_eV": -0.5}}, "shares_within_0.3_eV_of_the_valence_band_top_percent": {"Te 5p": 84, "Bi 6s": 5, "Sr 4d": 4, "Bi 6p": 2, "Al 3p": 2, "Te 5s": 1, "the rest": 2}, "shares_within_0.3_eV_of_the_conduction_band_bottom_percent": {"Bi 6p": 25, "Te 5p": 21, "Al 3p": 12, "Te 5s": 8, "Sr 4d": 6, "the rest": 28}, "shares_of_the_highest_filled_state_percent": {"Te 5p": 82, "Bi 6s": 9, "Sr 4d": 3, "Al 3p": 2, "Bi 6p": 2, "Te 5s": 1, "the rest": 2}, "shares_of_the_lowest_empty_state_percent": {"Te 5p": 19, "Al 3p": 16, "Bi 6p": 13, "Te 5s": 9, "Sr 4d": 5, "the rest": 38}}, "structure": {"cell": {"a": 4.393, "b": 19.817, "c": 13.879}, "sites": [["Sr", "4a", 0, 0.1132, 0], ["Sr", "4a", 0, 0.1248, 0.356], ["Bi", "4a", 0, 0.2058, 0.6531], ["Al", "4a", 0, 0.4417, 0.2587], ["Te", "4a", 0, 0.0371, 0.6514], ["Te", "4a", 0, 0.2856, 0.9996], ["Te", "4a", 0, 0.3151, 0.3192], ["Te", "4a", 0, 0.3555, 0.6765], ["Te", "4a", 0, 0.4943, 0.9198]], "relaxed_in": "r²SCAN+rVV10", "starting_structure": "a calculated one from the Alexandria database"}, "ground_state": {"method": "r²SCAN+rVV10", "program": "our DFT code", "energy_above_hull_meV_per_atom": 17, "magnetic_order": "none"}, "notes_on_the_results": {"notes": ["Part of Bi 6p lies far down, among the s bands, which pull its lower mark down to −8.8 eV, and can pull its centre too, which comes out at −3.42 eV, so neither is given as a value.", "Part of Al 3p lies far down, among the s bands, which pull its lower mark down to −10.8 eV, and can pull its centre too, which comes out at −4.77 eV, so neither is given as a value."]}, "run_times": {"this_property": ["Our DFT code, r²SCAN+rVV10 single point with density of states, 2 runs (18 atoms, 108 k-points, 676-point k-mesh for the density of states): 3.0 to 3.5 min each on 16 vCPUs (AMD EPYC).", "Of these, the runs added for the analysis of the shells (methods run: r²SCAN+rVV10) used 48 vCPU-minutes.", "Of these, the runs added for the analysis of the band edges (methods run: r²SCAN+rVV10) used 57 vCPU-minutes.", "A calculation may also rest on runs that weren't added for it."]}}